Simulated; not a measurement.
{"formula": "BaVN2", "space_group": "Cmce", "property": "phonon spectrum", "method": {"name": "harmonic phonons by finite displacements in r²SCAN", "program": "The DFT code for the forces and phonopy 4.13 for the interpolation, with our own scripts for the force constants and sums", "known_error": "In our tests of r²SCAN on insulators without moments, the highest optical frequency at Γ, without any longitudinal shift, was typically 1.3% from the measured one (91 crystals) and the entropy at 298 K 1.2% (62), with nine in ten within about 6 and 4%, but one soft polar mode was 30% too low."}, "notes": ["The force constants are from frozen waves at 6 distinct wavevectors, on a superlattice that is at least 11 Å across.", "The LO–TO splitting is from Born charges and ε∞ found by perturbation theory with r²SCAN.", "The sums over the modes are given whether or not the crystal survives to each temperature, and leave out anharmonicity and thermal expansion.", "An instability between the calculated wavevectors could be missed, as could a weak one to a uniform strain.", "The Debye temperature is that of a Debye spectrum with the same mean frequency, and can lie far from the usual one, which rests on the sound waves.", "The dispersion's lines are in the reciprocal axes of the conventional cell, and run from Γ up to the wave that doubles the primitive cell. A point with * is interpolated, which is least sure for the lowest branches, and can make a real mode imaginary. At ζ = 0 the longitudinal modes have their shift for that direction.", "Wavevectors q are in the reciprocal axes of the conventional cell. After ≡ comes the shortest equivalent one."], "caution": "The crystal's structure or ground state is in some doubt; see the notes after the results.", "structure": {"cell": {"a": 5.785, "b": 11.855, "c": 7.709}, "sites": [["Ba", "8f", 0, 0.1692, 0.0701], ["V", "8f", 0, 0.0549, 0.642], ["N", "8e", 0.25, 0.3838, 0.25], ["N", "8f", 0, 0.1032, 0.412]], "relaxed_in": "r²SCAN", "starting_structure": "a calculated one from the Materials Project"}, "values": {"has_imaginary_modes": false, "highest_frequency_cm-1": 844, "optical_frequencies_at_gamma_cm-1": [64, 80, 83, 95, 97, 103, 107, 110, 112, 119, 127, 128, 139, 140, 167, 198, 203, 205, 210, 220, 241, 332, 338, 339, 342, 344, 366, 369, 405, 424, 437, 528, 540, 542, 548, 549, 582, 672, 702, 712, 712, 724, 746, 834, 840], "frequencies_at_zone_boundary_cm-1": {"q = (1, 0, 0) ≡ (0, 1, 0)": [42, 45, 60, 73, 78, 88, 92, 95, 104, 114, 114, 119, 125, 135, 136, 138, 138, 186, 193, 199, 215, 218, 223, 243, 330, 332, 333, 341, 341, 362, 368, 411, 432, 436, 516, 540, 542, 544, 546, 578, 675, 705, 712, 712, 717, 779, 834, 844], "q = (0, 0, 1/2)": [43, 43, 56, 56, 87, 87, 96, 96, 102, 102, 106, 106, 108, 108, 136, 136, 147, 147, 198, 198, 257, 257, 277, 277, 280, 280, 295, 295, 383, 383, 405, 405, 422, 422, 541, 541, 543, 543, 557, 557, 685, 685, 713, 713, 738, 738, 841, 841], "q = (1, 0, 1/2) ≡ (0, 1, 1/2)": [58, 58, 81, 81, 87, 87, 90, 90, 99, 99, 111, 111, 120, 120, 131, 131, 160, 160, 199, 199, 250, 250, 279, 279, 281, 281, 293, 293, 380, 380, 405, 405, 425, 425, 526, 526, 540, 540, 551, 551, 685, 685, 713, 713, 753, 753, 841, 841], "q = (1/2, 1/2, 1/2)": [67, 67, 75, 75, 81, 81, 90, 90, 102, 102, 119, 119, 134, 134, 148, 148, 187, 187, 205, 205, 232, 232, 289, 289, 305, 305, 350, 350, 353, 353, 361, 361, 418, 418, 530, 530, 531, 531, 561, 561, 679, 679, 733, 733, 792, 792, 801, 801], "q = (1/2, 1/2, 0)": [69, 69, 72, 72, 80, 80, 82, 82, 105, 105, 117, 117, 124, 124, 142, 142, 186, 186, 229, 229, 252, 252, 263, 263, 287, 287, 339, 339, 345, 345, 392, 392, 419, 419, 524, 524, 539, 539, 564, 564, 675, 675, 736, 736, 790, 790, 806, 806]}, "dispersion_cm-1": {"(ζ, 0, 0)": {"ζ = 0": [0, 0, 0, 64, 80, 83, 95, 97, 107, 110, 112, 119, 127, 128, 130, 139, 140, 167, 198, 203, 205, 210, 220, 241, 332, 338, 339, 342, 344, 369, 380, 405, 424, 437, 528, 540, 542, 548, 549, 582, 672, 702, 712, 724, 746, 773, 834, 840], "ζ = 1/2*": [62, 62, 72, 72, 76, 84, 91, 91, 106, 109, 109, 118, 119, 125, 141, 145, 186, 187, 228, 231, 250, 252, 261, 266, 285, 289, 340, 342, 342, 346, 387, 396, 418, 420, 523, 527, 536, 538, 562, 566, 673, 680, 727, 744, 790, 792, 802, 808], "ζ = 1": [42, 45, 60, 73, 78, 88, 92, 95, 104, 114, 114, 119, 125, 135, 136, 138, 138, 186, 193, 199, 215, 218, 223, 243, 330, 332, 333, 341, 341, 362, 368, 411, 432, 436, 516, 540, 542, 544, 546, 578, 675, 705, 712, 712, 717, 779, 834, 844]}, "(0, ζ, 0)": {"ζ = 0": [0, 0, 0, 64, 80, 83, 95, 97, 103, 107, 110, 112, 120, 127, 128, 139, 165, 167, 198, 203, 210, 220, 233, 241, 332, 338, 339, 342, 344, 366, 369, 407, 424, 437, 530, 540, 542, 548, 549, 582, 672, 702, 712, 712, 724, 768, 834, 840], "ζ = 1/2*": [24, 31, 66, 69, 74, 82, 90, 96, 103, 106, 111, 113, 120, 132, 134, 138, 156, 177, 195, 205, 209, 222, 226, 242, 331, 336, 338, 340, 343, 366, 367, 409, 427, 437, 522, 541, 542, 544, 547, 580, 673, 703, 712, 712, 721, 774, 834, 842], "ζ = 1": [42, 45, 60, 73, 78, 88, 92, 95, 104, 114, 114, 119, 125, 135, 136, 138, 138, 186, 193, 199, 215, 218, 223, 243, 330, 332, 333, 341, 341, 362, 368, 411, 432, 436, 516, 540, 542, 544, 546, 578, 675, 705, 712, 712, 717, 779, 834, 844]}, "(0, 0, ζ)": {"ζ = 0": [0, 0, 0, 64, 80, 83, 95, 97, 103, 107, 110, 112, 119, 127, 139, 140, 149, 167, 198, 203, 205, 214, 220, 241, 332, 338, 339, 342, 344, 366, 375, 405, 424, 438, 528, 540, 542, 548, 549, 582, 672, 702, 712, 712, 728, 746, 840, 840], "ζ = 1/4*": [23, 26, 58, 61, 76, 87, 91, 94, 103, 106, 107, 108, 118, 118, 139, 141, 141, 156, 197, 202, 221, 237, 238, 259, 307, 312, 318, 325, 370, 377, 386, 411, 419, 433, 537, 541, 541, 545, 547, 575, 676, 696, 712, 713, 732, 744, 841, 841], "ζ = 1/2": [43, 43, 56, 56, 87, 87, 96, 96, 102, 102, 106, 106, 108, 108, 136, 136, 147, 147, 198, 198, 257, 257, 277, 277, 280, 280, 295, 295, 383, 383, 405, 405, 422, 422, 541, 541, 543, 543, 557, 557, 685, 685, 713, 713, 738, 738, 841, 841]}}, "density_of_states": {"bin_width_cm-1": 50, "percent_of_modes": [1, 16, 16, 5, 8, 6, 7, 7, 5, 0, 9, 4, 0, 4, 6, 3, 4]}, "mean_frequency_cm-1": 337, "mean_frequency_by_element_cm-1": {"Ba": 96, "V": 343, "N": 455}, "debye_temperature_of_the_mean_frequency_K": 647, "widest_gap_cm-1": 88, "branch_groups": [{"branches": 34, "range_cm-1": [0, 438], "kinetic_energy_percent": {"N": 40, "Ba": 35, "V": 25}}, {"branches": 6, "range_cm-1": [516, 582], "kinetic_energy_percent": {"N": 64, "V": 35}}, {"branches": 2, "range_cm-1": [670, 705], "kinetic_energy_percent": {"N": 79, "V": 21}}, {"branches": 6, "range_cm-1": [712, 844], "kinetic_energy_percent": {"N": 83, "V": 17}}], "zero_point_energy_meV_per_atom": 62.7, "vibrational_free_energy_meV_per_atom": {"50 K": 62, "100 K": 60, "200 K": 47, "298 K": 26, "600 K": -73, "1000 K": -260}, "vibrational_entropy_J_per_K_mol_atoms": {"50 K": 2.5, "100 K": 7.6, "200 K": 16.5, "298 K": 23.6, "600 K": 38.6, "1000 K": 50.8}, "isochoric_heat_capacity_J_per_K_mol_atoms": {"50 K": 4.9, "100 K": 9.9, "200 K": 16.0, "298 K": 19.4, "600 K": 23.1, "1000 K": 24.2}, "isochoric_specific_heat_at_298_K_J_per_g_K": 0.358, "mean_on_site_force_constant_N_per_m": {"Ba": 83, "V": 477, "N": 211}, "rms_displacement_along_one_axis_at_298_K_Å": {"Ba": 0.092, "V": 0.075, "N": 0.099}, "rms_displacement_along_one_axis_at_0_K_Å": {"Ba": 0.038, "V": 0.039, "N": 0.061}, "rms_displacement_by_axis_at_298_K_Å": {"Ba": {"a": 0.097, "b": 0.091, "c": 0.086}, "V": {"a": 0.077, "b": 0.076, "c": 0.072}, "N": {"a": 0.1, "b": 0.107, "c": 0.091}}}, "ground_state": {"method": "r²SCAN", "program": "dft", "energy_above_hull_meV_per_atom": 25, "magnetic_order": "none"}, "notes_on_the_results": {"notes": ["The optical frequencies at Γ are without the shift of the longitudinal modes, which takes none above the highest.", "The zone's boundary is listed only where a wave doubles the cell. The softest mode there has 87% of its kinetic energy on Ba, and moves the atoms mostly along a. Ba moves furthest.", "The remaining notes are on the crystal's structure and ground state.", "In r²SCAN, a gap as narrow as this crystal's is often half the real one, or less."]}, "run_times": {"this_property": ["r²SCAN single point, 65 runs: from 21 s (16 atoms, 256 k-points) to 1.7 min (32 atoms, 128 k-points) on 16 vCPUs, summing to 65 min.", "r²SCAN DFPT permittivity and Born charges with their ground state (16 atoms, 160 k-points, further k-points of its own for the field's response): 76 s on 16 vCPUs (AMD EPYC).", "phonopy, phonon spectrum and thermal properties from given force constants (16 atoms): 4 s on 4 vCPUs (AMD EPYC).", "phonopy, phonon density of states from given force constants (16 atoms): 3 s on 4 vCPUs (AMD EPYC).", "phonopy, phonon dispersion from given force constants (16 atoms): 2 s on 4 vCPUs (AMD EPYC).", "Together these used 18 vCPU-hours."]}}